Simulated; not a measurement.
{"formula": "Cm2TeI2", "space_group": "R-3m", "property": "orbital make-up of the electronic states", "method": {"name": "r²SCAN+rVV10, with Löwdin's projections of the states", "program": "our DFT code", "known_error": "In our tests on 61 crystals, our DFT code and VASP agreed within 0.05 eV on a centre and 1 point on a share nine times in ten, but another choice of orbitals often changes a share by 10 to 60% of itself, and typically moves a centre by 0.1 eV, or by 0.3 for an early metal's d and 0.7 for a metal's p."}, "notes": ["Our DFT code projects the states on free atoms' orbitals, made orthogonal by Löwdin's method, and our own script averages over energy, so counts and shares are approximate.", "A shell's centre is the mean energy of the middle 80% of its filled states, over all its element's atoms, and its marks are the means around their 10% and 90% points. Its count includes its share of the bonds, so a formally empty shell has one too.", "Energies are from the Fermi level, and states are counted down to −12 eV, or −17 for Cm 6d, Te 5s, Te 5p and I 5p. A shell may have gaps between its marks, so its centre is a mean and needn't be a level. Weight in a distant band can pull a mark far out, and the centre too.", "In reality the 5f states of Cm are much changed by spin–orbit coupling and by correlation, which are left out, so their figures are only a rough guide.", "Densities of states are of both spins, and are converged to about 5%, except beside narrow peaks and in dips. Those at the Fermi level are averaged over about 0.1 eV, so beside a steep edge they take in its tail.", "The rest of the states lies in shells that aren't named, such as most elements' outer s, or in no orbital, as between the atoms. Most metals' empty p shells aren't projected on, so their neighbours' counts and shares take in part of that weight.", "The d shell of Cm is wide enough to take in part of the neighbours' states, so its weight in the filled states and at the Fermi level can be too high.", "These states are calculated without spin–orbit coupling, which would split I 5p and Te 5p.", "The remaining notes are on the crystal's structure and ground state.", "Nearly all the compounds of Cm from which the hull is built are copies of like elements' compounds, so a missing competing phase is likelier than usual.", "Without a U, r²SCAN+rVV10 can turn an insulating oxide or halide with moments into a metal."], "caution": "The crystal's structure or ground state is in some doubt; see the notes after the results.", "values": {"filled_shells": {"Cm 6d": {"electrons_per_atom": 2.3, "centre_eV": null, "lower_mark_eV": null, "upper_mark_eV": -0.4}, "Cm 5f": {"electrons_per_atom": 7.2, "centre_eV": -4.49, "lower_mark_eV": -4.8, "upper_mark_eV": -3.8}, "Te 5s": {"electrons_per_atom": 1.5, "centre_eV": -12.86, "lower_mark_eV": -13.1, "upper_mark_eV": -12.4}, "Te 5p": {"electrons_per_atom": 4.2, "centre_eV": -4.62, "lower_mark_eV": -6.0, "upper_mark_eV": -3.4}, "I 5p": {"electrons_per_atom": 5.2, "centre_eV": -4.57, "lower_mark_eV": -5.7, "upper_mark_eV": -3.5}}, "states_at_the_fermi_level_per_eV_per_atom": 0.38, "mean_states_per_eV_per_atom_in_ranges_from_the_fermi_level": {"−1.5 to 0 eV": 0.27, "−0.3 to 0 eV": 0.33, "0 to 0.3 eV": 0.59, "0 to 1.5 eV": 2.07}, "shares_at_the_fermi_level_percent": {"Cm 6d": 61, "Cm 5f": 29, "I 5p": 3, "Te 5p": 1, "the rest": 6}, "states_at_the_fermi_level_per_eV_per_atom_of_its_element": {"Cm 6d": 0.57, "Cm 5f": 0.28, "Te 5s": 0.001, "Te 5p": 0.021, "I 5p": 0.029}}, "structure": {"cell": {"a": 4.357, "c": 32.071}, "sites": [["Cm", "6c", 0, 0, 0.3867], ["Te", "3a", 0, 0, 0], ["I", "6c", 0, 0, 0.2189]], "relaxed_in": "r²SCAN+rVV10", "starting_structure": "a calculated one, made by putting other elements into a structure from the Materials Project or the Crystallography Open Database, with its cell estimated from like compounds, by learned potentials and a fit to DFT's volumes"}, "ground_state": {"method": "r²SCAN+rVV10", "program": "our DFT code", "energy_above_hull_meV_per_atom": 23, "magnetic_order": "antiferromagnetic"}, "notes_on_the_results": {"notes": ["Part of Cm 6d lies far down, among the s bands, which pull its lower mark down to −11.0 eV, and can pull its centre too, which comes out at −3.83 eV, so neither is given as a value.", "Within 1.5 eV of the Fermi level the density of states, per eV and atom and averaged over about 0.1 eV, is highest (6.51) at +0.75 eV. It stays above half of that from +0.58 to +0.93 eV. Unaveraged, it is under 0.002, as in a gap or a very light band, from about −2.79 to −1.29 eV.", "The remaining notes are on the crystal's structure and ground state.", "In its magnetic order, a distortion strains the crystal by up to 0.8% and shifts atoms by up to 0.01 Å, which is averaged out in the structure that is given.", "r²SCAN+rVV10 can choose the wrong magnetic order in a metal."]}, "run_times": {"this_property": ["Our DFT code, r²SCAN+rVV10 single point with density of states (10 atoms, 160 k-points, 810-point k-mesh for the density of states, spin-polarised): 97 s on 16 vCPUs (Intel Xeon)."]}}